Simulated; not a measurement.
{"series": "Exchange of NEt2 in B(NEt2)3 with a co-reactant, in the gas", "what_changes": "the co-reactant", "about": "These values are gathered from the members' own records, and the series may have further members that aren't given here. A pair of members is compared in the methods that have both. The methods disagree on it if two put it in opposite orders, each by more than any stated margin, and it's otherwise too close to tell if one is within that margin. Signs are counted likewise. A percentage is null where the mean size is within the margin. Agreement between methods doesn't show that they're right.", "quantities": [{"quantity": "the reaction's enthalpy at 298 K, in kJ/mol", "methods_and_checks": ["Single points, in Gaussian bases, on PBE0-D3(BJ) structures, with shared vibrational and spin–orbit terms. CCSD(T) is in a triple-zeta basis, with MP2's correction to quadruple zeta. A member may never have been made. The check that follows covers only the members that are marked as within it. On 30 measured exchange enthalpies (nearly all the mean, per ligand, of replacing all of a centre's halides, methyls or hydrides with HF or water), ωB97M-V is off by a mean of 5 kJ/mol (11%), and passes the marks that were set beforehand."], "members": [{"member": "HF, which leaves F on the centre and gives H–NEt2", "ωB97M-V": -70.8, "PBE0-D3(BJ)": -68.2, "r²SCAN-D4": -77.0, "ωB97M(2)": -69.3, "CCSD(T)": -67.4}, {"member": "NH3, which leaves NH2 on the centre and gives H–NEt2", "ωB97M-V": -1.5, "PBE0-D3(BJ)": -4.5, "r²SCAN-D4": -3.3, "ωB97M(2)": -0.9, "CCSD(T)": 0.3}, {"member": "H2O, which leaves OH on the centre and gives H–NEt2", "ωB97M-V": -30.4, "PBE0-D3(BJ)": -30.1, "r²SCAN-D4": -34.8, "ωB97M(2)": -30.1, "CCSD(T)": -28.8}, {"member": "H2S, which leaves SH on the centre and gives H–NEt2", "ωB97M-V": 22.9, "PBE0-D3(BJ)": 13.7, "r²SCAN-D4": 16.2, "ωB97M(2)": 19.8, "CCSD(T)": 20.6}], "agreement": {"margin": 4.0, "all methods": {"on_each_member's_sign": {"agree": 3, "disagree": 0, "too_close_to_tell": 1}, "on_each_pair's_order": {"agree": 6, "disagree": 0}}, "PBE0-D3(BJ) against ωB97M-V": {"on_each_member's_sign": {"agree": 3, "disagree": 0, "too_close_to_tell": 1}, "on_each_pair's_order": {"agree": 6, "disagree": 0}, "mean_difference": -2.33, "mean_absolute_difference_as_percent_of_the_mean_size": 12.0, "mean_absolute_difference_in_changes_between_members_as_percent_of_their_mean_size": 12.5}, "r²SCAN-D4 against ωB97M-V": {"on_each_member's_sign": {"agree": 3, "disagree": 0, "too_close_to_tell": 1}, "on_each_pair's_order": {"agree": 6, "disagree": 0}, "mean_difference": -4.78, "mean_absolute_difference_as_percent_of_the_mean_size": 15.2, "mean_absolute_difference_in_changes_between_members_as_percent_of_their_mean_size": 5.3}, "ωB97M(2) against ωB97M-V": {"on_each_member's_sign": {"agree": 3, "disagree": 0, "too_close_to_tell": 1}, "on_each_pair's_order": {"agree": 6, "disagree": 0}, "mean_difference": -0.175, "mean_absolute_difference_as_percent_of_the_mean_size": 4.4, "mean_absolute_difference_in_changes_between_members_as_percent_of_their_mean_size": 4.5}, "CCSD(T) against ωB97M-V": {"on_each_member's_sign": {"agree": 3, "disagree": 0, "too_close_to_tell": 1}, "on_each_pair's_order": {"agree": 6, "disagree": 0}, "mean_difference": 1.12, "mean_absolute_difference_as_percent_of_the_mean_size": 7.2, "mean_absolute_difference_in_changes_between_members_as_percent_of_their_mean_size": 5.6}}}, {"quantity": "the saddle point's enthalpy over the separate reactants at 298 K, in kJ/mol", "methods_and_checks": ["Single points, in Gaussian bases, on PBE0-D3(BJ) structures, with shared vibrational and spin–orbit terms. CCSD(T) is in a triple-zeta basis, with MP2's correction to quadruple zeta. A member may never have been made. The check that follows covers only the members that are marked as within it. A check on 9 measured activation energies (of β-hydride elimination from alkyls of B, Al and Ga, and of the decay of SiH4, Si2H6 and GeH4) missed its marks, as only 5 gave a saddle in PBE0. With ωB97M-V added for such saddles, 9 of the same cases give one, and ωB97M-V is off by a mean of 10 kJ/mol (6.3%), and most on Si2H6, whose saddle lies under its products. Its changes between like molecules are 83% off, and too few are clear for a verdict. Any complex of the two reactants isn't calculated here. Where a Lewis acid meets a base such as NH3 or H2O, the barrier from their complex can be higher by 100 kJ/mol or more."], "members": [{"member": "HF, which leaves F on the centre and gives H–NEt2", "ωB97M-V": 35.6, "PBE0-D3(BJ)": 40.4, "r²SCAN-D4": 29.9, "ωB97M(2)": 39.8, "CCSD(T)": 45.8}, {"member": "NH3, which leaves NH2 on the centre and gives H–NEt2", "ωB97M-V": 119.7, "PBE0-D3(BJ)": 112.0, "r²SCAN-D4": 112.2, "ωB97M(2)": 123.7}, {"member": "H2O, which leaves OH on the centre and gives H–NEt2", "ωB97M-V": 99.6, "PBE0-D3(BJ)": 97.7, "r²SCAN-D4": 91.4, "ωB97M(2)": 104.6, "CCSD(T)": 105.1}, {"member": "H2S, which leaves SH on the centre and gives H–NEt2", "ωB97M-V": 69.2, "PBE0-D3(BJ)": 65.3, "r²SCAN-D4": 67.6, "ωB97M(2)": 72.5, "CCSD(T)": 72.5}], "agreement": {"margin": 4.0, "all methods": {"on_each_member's_sign": {"agree": 4, "disagree": 0}, "on_each_pair's_order": {"agree": 6, "disagree": 0}}, "PBE0-D3(BJ) against ωB97M-V": {"on_each_member's_sign": {"agree": 4, "disagree": 0}, "on_each_pair's_order": {"agree": 6, "disagree": 0}, "mean_difference": -2.18, "mean_absolute_difference_as_percent_of_the_mean_size": 5.6, "mean_absolute_difference_in_changes_between_members_as_percent_of_their_mean_size": 14.0}, "r²SCAN-D4 against ωB97M-V": {"on_each_member's_sign": {"agree": 4, "disagree": 0}, "on_each_pair's_order": {"agree": 6, "disagree": 0}, "mean_difference": -5.75, "mean_absolute_difference_as_percent_of_the_mean_size": 7.1, "mean_absolute_difference_in_changes_between_members_as_percent_of_their_mean_size": 7.6}, "ωB97M(2) against ωB97M-V": {"on_each_member's_sign": {"agree": 4, "disagree": 0}, "on_each_pair's_order": {"agree": 6, "disagree": 0}, "mean_difference": 4.12, "mean_absolute_difference_as_percent_of_the_mean_size": 5.1, "mean_absolute_difference_in_changes_between_members_as_percent_of_their_mean_size": 1.9}, "CCSD(T) against ωB97M-V": {"on_each_member's_sign": {"agree": 3, "disagree": 0}, "on_each_pair's_order": {"agree": 3, "disagree": 0}, "mean_difference": 6.33, "mean_absolute_difference_as_percent_of_the_mean_size": 9.3, "mean_absolute_difference_in_changes_between_members_as_percent_of_their_mean_size": 10.8}}}]}